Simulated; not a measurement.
{"material": "amorphous SiO₂/largely crystalline HfO₂ with an oxide layer of 75% B and 25% Sm", "family": "dipole layers between amorphous silica and largely crystalline hafnia", "design": {"dopant": "Sm", "codopant": "B", "share": 75}, "added_cations_1e14_per_cm2": {"B": 5.44, "Sm": 1.81}, "method": "Learned potentials made this structure. NEP89 quenched the two films, and PET-MAD relaxed them, and then, with every mass set to 25 u, melted the middle of the stack at 5000 K, held it at 3200 K for 4.5 ps, cooled it to 1400 K in 9 ps and then to 100 K, and relaxed it. r²SCAN in our DFT code at 500 eV (PAW, Γ point, dipole correction) then relaxed it for up to 12 steps, towards 0.12 eV/Å. Atoms tagged 0 stayed where the potentials put them, and those tagged 2 moved as one body. The undoped stacks' and crystalline oxides' values were calculated beforehand in our DFT code, with the same PAW files. A threshold shift is the vacuum step of a blank, which is the same stack with a layer of HfO₂, less this stack's. The learned potential is poor for open 4f shells, so it melted Y in place of Sm, and only the DFT relaxation tells the two apart. There Sm is trivalent, with its 4f electrons held in the core, so their levels are left out of the gap.", "check_against_measurements": "This method missed its check: for six elements, differences between mean shifts were 0.32 V off, where 0.25 was allowed and predicting no change gives 0.44. That supports a large change's direction, and not its size. The other quantities are unchecked. No measured shift was compared for B. No measured shift was compared for Sm.", "limits": "There is no silicon channel, gate metal or fixed charge, and the layer was put at the interface by hand. The potentials have no explicit long-range electrostatics. PET-MAD's energies favour large dipoles more than r²SCAN's do, so it probably exaggerates differences between layers. The slab's free faces can set its gap. The melt's height is fixed by an assumed volume for each oxide, which the added thickness mostly repeats.", "note": "This is one small glass. Its step scatters from glass to glass by 0.6 to 1.2 V, depending on the layer, so only the mean of many is a prediction. A state's shares are as our DFT code divides it among the atoms, and another division would give other shares.", "caution": "Some of these results are doubtful; see the notes after them.", "zero_of_the_shifts": "The blank only adds HfO₂ to HfO₂, which should shift nothing, yet its vacuum step lies 0.26 ± 0.05 V from that of the stack with no layer, for an unknown cause. So the zero of these shifts is unsure by about that much, and those from the blank were mostly more negative than the measured ones. This layer's mean shift is negative from the blank and positive from the stack with no layer, so the calculation doesn't show which way it moves a threshold.", "threshold_shift_of_all_cells_V": {"mean": -0.208, "standard_error": 0.078, "cells": 127, "mean_from_the_stack_with_no_layer": 0.052}, "r2SCAN": {"vacuum_step_hafnia_less_silica_eV": 0.633, "slab_gap_eV": 2.794, "highest_filled_state_shares": {"O": 0.94, "Si": 0.0, "Hf": 0.05, "B": 0.01, "Sm": 0.0}, "lowest_empty_state_shares": {"O": 0.56, "Si": 0.44, "Hf": 0.0, "B": 0.0, "Sm": 0.0}, "threshold_shift_V": -2.192, "largest_force_left_eV_per_angstrom": 0.483, "dopants": {"B": {"effective_coordination_number": 3.12, "oxygen_bond_angstrom": 1.389, "share_of_its_oxygens_on_Si": 0.39, "share_of_its_oxygens_on_Hf": 0.5}, "Sm": {"effective_coordination_number": 5.61, "oxygen_bond_angstrom": 2.324, "share_of_its_oxygens_on_Si": 0.45, "share_of_its_oxygens_on_Hf": 0.36}}, "Si_O_Si_bridges": 42, "oxygens_on_one_Si": 11, "O_O_bonds": 0}, "structure_from_the_learned_potentials": {"cell_angstrom": [10.5, 10.5, 29.0], "elements": "O O Si O O O O Si Si O O Si O O O Si O O Si Si Si O O Si O O O Si O O Si Si O O O O O Si Si O O O Si Si O O Si O O Si O O O O O O O O O Si O Si Si O O O O Si Si O O Si O Hf O Hf O Hf Hf O O Hf Hf O O O O Hf O O O O O O O Hf O Hf O Hf O Hf O O Hf O O Hf O O O Hf O Hf O O O O O Hf O O O Hf O O O O Hf Hf O Hf Hf Hf O O O Hf O O O O O Hf O O B O O Sm O B B O Sm O O B B O B O O O", "tags": "01110100010100111001001000001100110001001010111011101010000110101111011111221112112122221122211211111212211122222222111112111212122112122221122211111111111111111111", "positions_angstrom": [[2.293, 9.936, 7.264], [7.935, 0.523, 9.871], [5.377, 7.296, 12.34], [3.048, 5.0, 10.881], [10.026, 10.475, 7.469], [9.242, 6.803, 12.184], [7.614, 9.796, 6.16], [3.198, 8.731, 6.67], [0.568, 2.601, 8.737], [0.265, 8.306, 15.52], [9.346, 1.275, 5.372], [2.674, 1.87, 11.389], [1.461, 1.271, 8.745], [9.196, 4.045, 5.504], [5.832, 2.862, 12.131], [6.169, 5.796, 9.791], [9.391, 5.659, 16.833], [6.15, 9.936, 8.316], [1.002, 10.329, 8.164], [7.167, 3.642, 11.799], [3.392, 6.002, 7.546], [3.493, 7.612, 7.822], [8.375, 6.296, 14.77], [0.441, 7.893, 5.869], [5.853, 1.203, 6.354], [0.282, 7.858, 7.511], [1.754, 5.787, 7.612], [6.083, 5.442, 6.811], [6.896, 7.438, 12.883], [5.609, 0.635, 10.999], [0.398, 6.431, 8.321], [9.341, 2.633, 6.293], [6.856, 4.499, 10.337], [3.385, 2.492, 10.043], [2.081, 8.043, 5.597], [0.166, 2.857, 7.195], [4.703, 9.292, 6.188], [2.95, 3.996, 9.634], [6.062, 10.117, 6.699], [10.09, 9.16, 5.288], [1.631, 3.032, 11.902], [6.029, 2.026, 8.815], [2.139, 4.587, 12.179], [9.2, 10.286, 6.064], [0.813, 9.465, 9.518], [1.398, 3.882, 9.216], [0.715, 9.899, 11.062], [9.614, 5.577, 7.726], [9.955, 0.348, 11.421], [4.746, 9.693, 16.279], [9.807, 2.388, 9.677], [6.267, 6.156, 8.254], [4.866, 5.895, 12.936], [4.55, 5.86, 6.345], [2.027, 0.34, 11.435], [10.116, 6.56, 5.358], [7.469, 5.895, 6.038], [5.995, 3.833, 6.815], [8.076, 2.392, 7.273], [6.344, 0.594, 9.556], [4.38, 8.485, 12.513], [9.087, 5.544, 6.149], [8.989, 1.428, 10.679], [3.85, 4.76, 8.516], [0.751, 8.464, 11.842], [1.044, 5.754, 12.299], [5.59, 6.931, 10.683], [0.216, 6.926, 11.547], [6.465, 2.39, 7.297], [8.325, 2.533, 11.652], [0.296, 6.62, 9.921], [8.051, 6.341, 13.199], [4.977, 7.259, 18.54], [4.775, 0.438, 19.525], [4.648, 0.413, 21.702], [8.14, 1.675, 23.281], [4.352, 9.784, 17.87], [0.839, 6.678, 16.409], [10.244, 3.067, 17.423], [6.386, 2.826, 23.71], [3.013, 1.678, 19.941], [5.057, 6.558, 16.618], [9.886, 4.261, 22.179], [3.027, 2.733, 17.902], [4.648, 5.663, 21.697], [9.893, 0.384, 23.656], [1.137, 0.418, 21.698], [4.642, 6.922, 23.278], [7.9, 10.187, 17.744], [1.155, 2.601, 15.947], [9.896, 8.076, 23.708], [8.144, 8.391, 21.895], [4.645, 8.39, 21.89], [6.304, 9.651, 20.088], [2.88, 4.123, 19.928], [4.641, 1.675, 23.281], [3.376, 9.822, 15.481], [4.563, 5.592, 19.524], [4.267, 4.926, 17.662], [8.085, 5.286, 18.911], [5.512, 8.334, 15.884], [1.138, 1.676, 23.28], [2.945, 7.231, 16.751], [1.137, 3.142, 21.889], [1.14, 6.926, 23.275], [2.921, 9.642, 20.077], [6.4, 4.761, 19.887], [7.418, 1.557, 17.115], [6.397, 0.385, 23.653], [4.64, 3.137, 21.886], [2.89, 5.633, 23.641], [9.893, 9.513, 22.182], [8.136, 5.668, 21.698], [2.889, 4.256, 22.176], [8.138, 3.141, 21.891], [1.132, 5.666, 21.695], [1.212, 4.635, 17.762], [2.872, 6.736, 19.876], [9.432, 1.418, 16.556], [8.126, 9.164, 19.345], [1.497, 9.873, 17.91], [2.89, 8.073, 23.707], [0.357, 2.039, 18.934], [2.827, 8.251, 18.487], [9.826, 4.77, 19.847], [6.391, 5.633, 23.654], [0.881, 7.261, 18.442], [6.39, 8.075, 23.712], [2.854, 4.027, 16.315], [6.396, 9.508, 22.184], [8.148, 0.418, 21.7], [1.17, 0.395, 19.6], [1.174, 5.607, 19.509], [6.389, 4.26, 22.181], [4.432, 5.176, 15.171], [9.888, 2.827, 23.708], [2.89, 0.384, 23.649], [8.142, 6.923, 23.282], [2.889, 2.825, 23.706], [8.262, 3.364, 17.871], [9.97, 9.737, 20.029], [1.143, 8.393, 21.884], [9.887, 5.634, 23.651], [2.894, 9.509, 22.182], [1.581, 0.856, 14.34], [3.282, 2.428, 15.1], [4.155, 5.198, 13.85], [3.11, 4.452, 13.418], [1.602, 5.287, 15.327], [0.493, 10.334, 16.029], [5.772, 0.43, 15.889], [2.022, 1.943, 15.051], [8.253, 5.933, 16.105], [5.957, 1.615, 18.568], [3.459, 10.192, 13.445], [7.612, 4.828, 12.777], [7.004, 2.146, 15.135], [6.148, 1.201, 14.746], [2.955, 2.844, 19.209], [3.886, 1.612, 12.39], [5.36, 1.514, 12.204], [7.058, 5.844, 16.787], [5.691, 0.792, 13.496], [8.164, 7.249, 19.0]]}, "structure_after_r2SCAN": {"cell_angstrom": [10.5, 10.5, 29.0], "elements": "O O Si O O O O Si Si O O Si O O O Si O O Si Si Si O O Si O O O Si O O Si Si O O O O O Si Si O O O Si Si O O Si O O Si O O O O O O O O O Si O Si Si O O O O Si Si O O Si O Hf O Hf O Hf Hf O O Hf Hf O O O O Hf O O O O O O O Hf O Hf O Hf O Hf O O Hf O O Hf O O O Hf O Hf O O O O O Hf O O O Hf O O O O Hf Hf O Hf Hf Hf O O O Hf O O O O O Hf O O B O O Sm O B B O Sm O O B B O B O O O", "tags": "01110100010100111001001000001100110001001010111011101010000110101111011111221112112122221122211211111212211122222222111112111212122112122221122211111111111111111111", "positions_angstrom": [[2.293, 9.936, 7.264], [7.981, 0.509, 9.8], [5.533, 7.158, 12.498], [3.12, 4.938, 10.871], [10.026, 10.475, 7.469], [9.363, 6.657, 12.27], [7.614, 9.796, 6.16], [3.198, 8.731, 6.67], [0.568, 2.601, 8.737], [0.357, 7.488, 15.52], [9.346, 1.275, 5.372], [2.75, 1.788, 11.34], [1.461, 1.271, 8.745], [9.196, 4.045, 5.504], [5.898, 2.795, 12.05], [6.298, 5.734, 9.799], [9.562, 4.996, 16.814], [6.15, 9.936, 8.316], [1.002, 10.329, 8.164], [7.245, 3.548, 11.733], [3.392, 6.002, 7.546], [3.493, 7.612, 7.822], [8.508, 5.901, 14.838], [0.441, 7.893, 5.869], [5.853, 1.203, 6.354], [0.282, 7.858, 7.511], [1.754, 5.787, 7.612], [6.083, 5.442, 6.811], [7.052, 7.31, 13.056], [5.653, 0.564, 10.95], [0.398, 6.431, 8.321], [9.341, 2.633, 6.293], [6.986, 4.391, 10.241], [3.421, 2.438, 9.977], [2.081, 8.043, 5.597], [0.166, 2.857, 7.195], [4.703, 9.292, 6.188], [2.979, 3.951, 9.622], [6.062, 10.117, 6.699], [10.09, 9.16, 5.288], [1.69, 2.945, 11.846], [6.029, 2.026, 8.815], [2.245, 4.477, 12.181], [9.2, 10.286, 6.064], [0.852, 9.421, 9.487], [1.422, 3.867, 9.202], [0.796, 9.836, 11.046], [9.614, 5.577, 7.726], [10.014, 0.272, 11.368], [4.602, 8.98, 16.182], [9.812, 2.377, 9.672], [6.267, 6.156, 8.254], [4.992, 5.802, 13.153], [4.55, 5.86, 6.345], [2.11, 0.268, 11.361], [10.116, 6.56, 5.358], [7.469, 5.895, 6.038], [5.995, 3.833, 6.815], [8.076, 2.392, 7.273], [6.38, 0.583, 9.531], [4.54, 8.356, 12.556], [9.087, 5.544, 6.149], [9.042, 1.359, 10.659], [3.85, 4.76, 8.516], [0.806, 8.392, 11.813], [1.195, 5.692, 12.307], [5.78, 6.774, 10.822], [0.303, 6.836, 11.579], [6.465, 2.39, 7.297], [8.39, 2.418, 11.677], [0.307, 6.565, 9.93], [8.18, 6.161, 13.292], [5.174, 6.538, 18.565], [4.981, -0.374, 19.523], [4.871, -0.412, 21.706], [8.363, 0.849, 23.285], [4.459, 9.079, 17.806], [1.017, 5.931, 16.444], [10.467, 2.379, 17.552], [6.609, 2.0, 23.714], [3.258, 0.902, 19.869], [5.253, 5.888, 16.648], [10.109, 3.435, 22.182], [3.204, 1.999, 17.831], [4.87, 4.837, 21.7], [10.116, -0.441, 23.659], [1.36, -0.407, 21.701], [4.865, 6.097, 23.282], [8.092, 9.436, 17.751], [1.246, 2.048, 15.962], [10.119, 7.25, 23.712], [8.366, 7.565, 21.899], [4.868, 7.564, 21.893], [6.504, 8.858, 20.081], [3.114, 3.329, 19.899], [4.864, 0.849, 23.285], [3.132, 9.091, 15.522], [4.777, 4.841, 19.533], [4.465, 4.222, 17.649], [8.295, 4.576, 18.972], [5.41, 7.653, 15.758], [1.361, 0.85, 23.284], [3.104, 6.493, 16.796], [1.36, 2.317, 21.892], [1.362, 6.1, 23.279], [3.149, 8.865, 20.088], [6.607, 4.009, 19.884], [7.68, 0.873, 17.258], [6.62, -0.441, 23.656], [4.863, 2.311, 21.89], [3.112, 4.808, 23.644], [10.116, 8.687, 22.185], [8.359, 4.843, 21.702], [3.112, 3.43, 22.18], [8.36, 2.316, 21.894], [1.355, 4.84, 21.699], [1.443, 3.955, 17.753], [3.085, 5.96, 19.912], [9.661, 0.73, 16.698], [8.345, 8.437, 19.372], [1.658, 9.088, 17.977], [3.113, 7.247, 23.71], [0.599, 1.326, 19.037], [2.976, 7.486, 18.534], [10.054, 3.988, 19.82], [6.614, 4.808, 23.658], [1.064, 6.504, 18.506], [6.613, 7.249, 23.715], [3.044, 3.366, 16.302], [6.619, 8.683, 22.188], [8.371, -0.408, 21.703], [1.387, -0.356, 19.633], [1.4, 4.85, 19.546], [6.612, 3.434, 22.184], [4.654, 4.515, 15.161], [10.111, 2.001, 23.712], [3.113, -0.442, 23.652], [8.365, 6.097, 23.286], [3.112, 1.999, 23.71], [8.466, 2.675, 17.942], [10.189, 8.98, 20.037], [1.365, 7.567, 21.888], [10.11, 4.809, 23.654], [3.116, 8.683, 22.185], [1.492, 0.372, 14.225], [3.288, 1.794, 14.935], [4.338, 4.862, 13.883], [3.303, 4.206, 13.31], [1.782, 4.593, 15.297], [0.714, 9.541, 16.001], [5.446, -0.304, 15.461], [1.97, 1.41, 14.976], [8.43, 5.377, 16.132], [6.148, 0.842, 18.581], [3.666, 10.125, 13.593], [7.679, 4.724, 12.71], [7.063, 1.379, 15.385], [6.16, 0.651, 14.72], [3.178, 2.078, 19.148], [3.972, 1.561, 12.32], [5.427, 1.437, 12.151], [7.237, 5.233, 16.798], [5.838, 0.684, 13.369], [8.385, 6.529, 19.027]]}, "notes_on_the_results": {"known_limit": "Where our DFT code holds a lanthanide's 4f shell in the core, it uses pslibrary's PAW files with an added f projector. That projector was set by agreement with VASP, so a repeat in VASP isn't wholly independent. "}, "run_times": ["melt and quench of 2 cells with the learned potential PET-MAD, 64 runs (164 atoms): 2,184 to 7,458 s each on 4 vCPUs (AMD EPYC, Intel Xeon).", "r²SCAN relaxation in our DFT code, 128 runs (164 atoms): 127 to 865 s each on 16 vCPUs (AMD EPYC, Intel Xeon).", "HSE06 single point in our DFT code, 4 runs (164 atoms): 640 to 742 s each on 16 vCPUs (AMD EPYC, Intel Xeon)."]}